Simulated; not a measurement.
{"step": "cyclo[CH(O)CHCHCHCH]* + O* → cyclo[CCHCH(O)CHCH]* + OH*", "face": "Ru(10-11)", "about": "Part of a network of reactions for the thermal atomic layer deposition of Ru on itself. The slab was cut from the crystal at rev-vdW-DF2's lattice (a = 2.711, c = 4.276 Å), and is 6.5 Å thick, with its lowest 50% of atoms held. In rev-vdW-DF2 its surface energy is 10% above that of the lowest face that was tried, (0001). In rev-vdW-DF2's tests of this slab with Cl, CO and an adatom, a finer k-mesh than the energies' moved an energy of adsorption by up to 0.02 eV (1.0%), a wider cell (where the site was the same) by 0.008 eV (0.4%), and more held layers by 0.09 eV (4.8%), where the percentages are of those energies' mean size.", "method": "Plane-wave PAW DFT in our DFT code. rev-vdW-DF2 made the structures and vibrations, from starts that learned potentials proposed, and r²SCAN+rVV10, optB88-vdW and RPBE are single points on those structures. optB88-vdW is close kin to rev-vdW-DF2, so their agreement shows little, and RPBE has no dispersion, so it binds large fragments too weakly. A star marks what is adsorbed. Each fragment is alone in its cell on a clean face, where a film that grows is crowded and rough. Energies are electronic, with no zero-point energy unless they say so. The slab is Ru56, with its lowest 28 atoms held, in a cell of 0.93 nm² by 22.5 Å, with a dipole correction. Its k-mesh is 2×2 shifted for structures and 3×3 for energies, which are extrapolated from a Gaussian smearing of 0.2 eV. Each energy had a search for lower electronic states. rev-vdW-DF2's also tested for a magnet, and the other methods have spin only where it found one. Wavenumbers are with the slab held still, so by the reduced mass the stretch of a bond to one of its atoms is too low, by up to about half where that atom is much the lighter. Reactants and products are each at their lowest found, and apart, from runs that aren't among those timed here. Atoms count as bonded within 1.22 times the sum of their covalent radii plus 0.1 Å, and hollows of different stacking aren't told apart.", "search": "The learned potential PET-MAD began 18 scans and 40 guesses with the bonds half made, and refined the lowest, which it also tried at 24 other places. Another learned potential climbed from 32 copies of the lowest tops. DFT tried 4 of the lowest paths, and a lower one may exist. Moves between sites and conformers are taken to be faster than the step. One calculator jumped between all these structures, which is the likely cause of any warning on its trajectory's energy.", "known_errors": ["Against 15 barriers of small molecules on Ru, Rh, Ir and NiAl, derived from measurements (three are those of functionals that match molecular beams, one of them RPBE), the mean absolute error was 0.41 eV (46% of the mean size) in rev-vdW-DF2, 0.50 (55%) in r²SCAN+rVV10, 0.35 (39%) in optB88-vdW and 0.16 (18%) in RPBE. On average rev-vdW-DF2 put the 7 from the gas 0.56 eV (77%) too low, the 5 splittings on the surface 0.29 eV (31%) too low and the 3 recombinations 0.28 eV (22%) too high. In rev-vdW-DF2, 29 differences between them of over 0.2 eV (0.87 on average) were 58% off, and 86% had the right sign. So rev-vdW-DF2 missed our pass mark (0.2 eV and 25%, with differences under 50% off and 85% right in sign). RPBE met it. Trends between faces are barely tested. No measured case had a halogen, a precursor or a large ligand, or was on Mo or a silicide.", "A random 162 steps were searched again on PET-MAD alone, about three times as hard and from another seed. In rev-vdW-DF2 its top was over 0.1 eV lower (about 14% of a typical barrier) in 24, and that much higher in 11. Only 10 of the lower ones were converged saddles that lead to the products, and those were at most 0.5 eV lower.", "As a test of the program alone, VASP made r²SCAN+rVV10 single points on the same structures for 1099 steps of smaller fragments without spin. Its barriers differed from our DFT code's by a mean 0.004 eV (0.6% of their mean size), and by at most 0.03."], "outcome": "The top is a saddle that was converged on DFT's forces, with a negative curvature along its mode. DFT relaxations from its two sides gave the structures before and after it. Those could stop at 0.05 eV/Å, so either may be a shelf and no true minimum.", "top_above_the_reactants_eV": {"rev-vdW-DF2": 1.58, "r²SCAN+rVV10": 1.62, "optB88-vdW": 1.67, "RPBE": 1.67, "range": "0.09 eV, 6% of their mean size (0.09 eV without RPBE)"}, "reaction_energy_eV": {"rev-vdW-DF2": 0.54, "r²SCAN+rVV10": 0.47, "optB88-vdW": 0.61, "RPBE": 0.55, "range": "0.14 eV, 26% of their mean size (0.14 eV without RPBE)", "signs": "agree"}, "rates": {"about": "By transition-state theory, at kT/h over the highest in free energy of the top and the two sides, with no tunnelling, diffusion or count of equivalent paths. Where two fragments meet, a constant is per site, and is to be multiplied by both coverages. The adsorbate's atoms vibrate harmonically on a rigid slab, with imaginary modes and those under 50 cm⁻¹ raised to that, which understates the entropy of what is loosely bound.", "°C": [200, 300, 400], "forward": {"rev-vdW-DF2_zero_point_change_to_the_top_eV": -0.18, "rev-vdW-DF2_prefactor_over_the_top_at_300_°C_per_s": "7.4e+12", "log10_rate_constant_per_s": {"rev-vdW-DF2": [-2.1, 0.6, 2.5], "r²SCAN+rVV10": [-2.5, 0.2, 2.1], "optB88-vdW": [-3.0, -0.2, 1.8], "RPBE": [-3.1, -0.2, 1.8], "range": [1.0, 0.8, 0.7], "range_without_RPBE": [0.9, 0.8, 0.7]}}, "backward": {"rev-vdW-DF2_zero_point_change_to_the_top_eV": -0.13, "rev-vdW-DF2_prefactor_over_the_top_at_300_°C_per_s": "5.2e+12", "log10_rate_constant_per_s": {"rev-vdW-DF2": [2.9, 4.7, 5.9], "r²SCAN+rVV10": [1.8, 3.7, 5.1], "optB88-vdW": [2.8, 4.6, 5.8], "RPBE": [2.1, 3.9, 5.3], "range": [1.1, 1.0, 0.8], "range_without_RPBE": [1.1, 1.0, 0.8]}}}, "in_rev-vdW-DF2": {"apart": {"cyclo[CH(O)CHCHCHCH]*": "O to 2 Ru; C to 1 Ru (×4)", "O*": "O to 3 Ru", "OH*": "O to 3 Ru", "cyclo[CCHCH(O)CHCH]*": "O to 1 Ru; C to 1 Ru (×2); C to 2 Ru (×2)"}, "along_the_path": {"before": {"eV_against_the_top_on_the_structures_mesh": -1.41, "parting_C8–H9_Å": 1.09, "forming_H9–O12_Å": 2.05, "bonded": "O to 2 Ru; C to 1 Ru (×4); O to 3 Ru"}, "top": {"eV_against_the_top_on_the_structures_mesh": 0.0, "parting_C8–H9_Å": 1.5, "forming_H9–O12_Å": 1.19, "bonded": "O to 2 Ru; C to 1 Ru (×2); C to 2 Ru (×2); O to 3 Ru"}, "after": {"eV_against_the_top_on_the_structures_mesh": -0.71, "parting_C8–H9_Å": 2.7, "forming_H9–O12_Å": 0.98, "bonded": "O to 2 Ru (×2); C to 1 Ru (×2); C to 2 Ru (×2)"}}, "at_the_top": {"bonds_to_the_slab_Å": {"O1–Ru(s)": [2.1, 2.11], "C4–Ru(s)": [2.13], "C6–Ru(s)": [2.18, 2.54], "C8–Ru(s)": [2.23, 2.3], "C10–Ru(s)": [2.11], "O12–Ru(s)": [2.05, 2.1, 2.34]}, "own_bonds_Å": {"O1–C2": 1.47, "C2–C4": 1.52, "C4–C6": 1.45, "C6–C8": 1.48, "C2–C10": 1.54, "C8–C10": 1.47, "H9–O12": 1.19}, "bader_charge_e": -1.68, "bader_charges_e": {"O1": -0.94, "C2": 0.44, "C4": -0.13, "C6": -0.17, "C8": -0.36, "C10": -0.15, "O12": -0.96}, "work_function_eV": {"clean": 5.2, "with_it": 4.61}, "d_band_centre_of_the_bonded_atoms_when_clean_eV": -1.38, "largest_move_of_a_slab_atom_Å": 0.12, "wavenumbers_cm-1": "1481i 137 151 204 261 314 344 350 389 428 473 483 541 565 709 723 779 806 837 878 888 921 972 1023 1068 1136 1153 1222 1244 1256 1282 1314 2875 2900 3003 3077", "structure_Å": "O1 0.00 0.00 1.51; C2 0.07 -1.25 2.27; H3 0.23 -0.91 3.32; C4 -1.19 -2.09 2.14; H5 -2.06 -1.85 2.75; C6 -0.83 -3.46 1.79; H7 -1.39 -4.32 2.21; C8 0.61 -3.53 1.50; H9 1.70 -4.53 1.75; C10 1.18 -2.21 1.81; H11 2.16 -2.12 2.30; O12 2.77 -4.99 1.48; Ru(s) 1.14 0.36 -0.22; Ru(s) -1.52 0.38 0.10; Ru(s) -1.56 -2.36 0.05; Ru(s) -1.57 -5.09 0.00; Ru(s) 1.16 -2.31 -0.29; Ru(s) 1.12 -5.02 -0.18; Ru(s) 3.37 -6.39 0.04; Ru(s) 3.47 -3.73 0.02"}}, "run_times": ["a search for a fragment's poses with the learned potential PET-MAD (67 atoms): 864 s on 16 vCPUs (Intel Xeon).", "a search for a step's saddles with the learned potential PET-MAD (68 atoms): 371 s on 16 vCPUs (Intel Xeon).", "rev-vdW-DF2 search for a saddle and its ends in our DFT code, with the learned potential PET-MAD choosing the steps, 2 runs (68 atoms): 379 to 553 s each on 16 vCPUs (AMD EPYC, Intel Xeon).", "rev-vdW-DF2 relaxation of a slab in our DFT code (56 atoms): 27 s on 16 vCPUs (AMD EPYC).", "rev-vdW-DF2 single point on a slab in our DFT code, with a search for lower electronic states, 3 runs (56 to 68 atoms): 19 to 241 s each on 16 vCPUs (AMD EPYC).", "r²SCAN+rVV10 single point on a slab in our DFT code, with a search for lower electronic states, 2 runs (56 to 68 atoms): 134 to 395 s each on 16 vCPUs (AMD EPYC, Intel Xeon).", "optB88-vdW single point on a slab in our DFT code, with a search for lower electronic states, 2 runs (56 to 68 atoms): 45 to 76 s each on 16 vCPUs (AMD EPYC, Intel Xeon).", "RPBE single point on a slab in our DFT code, with a search for lower electronic states, 2 runs (56 to 68 atoms): 31 to 65 s each on 16 vCPUs (AMD EPYC, Intel Xeon).", "searches for saddles and their ends with a learned potential, and not DFT (68 atoms): 12 s on one shared H100.", "rev-vdW-DF2 force constants of an adsorbate by finite differences in our DFT code, 2 runs (68 atoms): 351 to 729 s each on 16 vCPUs (AMD EPYC, Intel Xeon)."]}